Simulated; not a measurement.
{"guest": "F", "face": "W(110)", "about": "F on the face and between the atoms under it. That bears on whether it gathers at the face of a growing film of W, or is buried in it.", "coverage": "1 F atom in the cell, or 1.8 on each nm²", "method": "Plane-wave PAW DFT in VASP 6.6.1, with its usual datasets at 450 eV. rev-vdW-DF2 made the structures, from the proposals of the learned potential PET-MAD. RPBE, BEEF-vdW and r²SCAN+rVV10 are single points on those, with all lengths scaled to each one's own lattice. The face is an ideal one, in a small cell with no other defect, and energies are electronic unless they say otherwise. The slab is W48, 11.1 Å thick with its lowest 16 atoms held, in a cell of 0.57 nm² by 24.7 Å. Its k-mesh is 3×3 for structures and 5×5 for energies, which are extrapolated from a Gaussian smearing of 0.2 eV, and have a dipole correction. The slab's runs have no spin, and each state was tested for a magnet from one start in rev-vdW-DF2. Against rev-vdW-DF2's, lengths are +0.8% in RPBE, +0.5% in BEEF-vdW, -0.1% in r²SCAN+rVV10. A depth is measured from the surface that a ball of radius 4 Å traces as it rolls over the film's nuclei. An atom is on the face where that is negative, shallow down to 2.15 Å, and deep from there to 4.3 Å.", "search": "PET-MAD relaxed 65 starts of the atom, on the face and under it, and found 7 minima that leave the other atoms on their sites. DFT relaxed the lowest few of each zone, and also started in up to three shallow holes where PET-MAD has no minimum. A zone's state is the lowest that ended there. Any structure in which whole planes of the film had slid was set aside, even if lower, since these values are for the unfaulted film. PET-MAD then tried 0 bands between near minima, and 0 pushes of the atom. A top is the highest saddle that DFT converged on the lowest route that was found between two states, and was followed down on both sides. A route may begin at any site on the face whose depth is less than −0.8 Å, since moves along the face are taken to be easier. A lower state or route may exist, and a hop this near the face needn't have the bulk's barrier. Last, as a test, each buried state with a film atom over 0.6 Å off its clean site was shaken at random, by about 0.08 Å an atom, and relaxed again. One such shake can miss an unstable state.", "known_errors": ["Our check against measurements, mostly quoted ones, had only lone atoms in pure metals, with no halogen and only two on a lattice site. It added the interstitials' zero-point energies. For the deepest H's energy against the enthalpy of solution in the bulk, in 14 cases (H), rev-vdW-DF2 was off by a mean 0.11 eV (24% of their mean size), and by 21% in the changes between them, which met our mark. The first figure is 42% in RPBE, 52% in BEEF-vdW and 23% in r²SCAN+rVV10. For the face's state against the deepest, beside the enthalpy of segregation, in 15 cases (C, S, Si and H), rev-vdW-DF2 was off by a mean 0.29 eV (23% of their mean size), and by 56% in the changes between them, which missed our mark. The first figure is 25% in RPBE, 25% in BEEF-vdW and 30% in r²SCAN+rVV10. Those on a lattice site were off by 0.70 eV (50%) and 0.75 eV (79%), against measurements that we had marked beforehand as weak.", "For the barriers against measured ones, most of which are of diffusion in the bulk and were set beside the inner hop's, in 15 cases (C, H, N and O), rev-vdW-DF2 was off by a mean 0.24 eV (18% of their mean size), and by 34% in the changes between them, which missed our mark. The first figure is 17% in RPBE, 19% in BEEF-vdW and 19% in r²SCAN+rVV10.", "In random samples, the differences between a case's states and tops moved by a mean 0.01 eV (1% of their mean size) and at most 0.10 eV, in 174 cases, with two more k-points each way in rev-vdW-DF2. Lone atoms' formation energies then moved by a mean 0.01 eV (1% of their mean size) and at most 0.14 eV, in 171 cases. The Bader charges' grid wasn't tested.", "Our DFT code, a second code with its own datasets, differed on the energies between states and tops by a mean 0.02 eV (1% of their mean size) and at most 0.14 eV, in 122 cases, and in r²SCAN+rVV10 by a mean 0.02 eV (1% of their mean size) and at most 0.15 eV, in 122 cases. It didn't repeat the formation energies.", "On lattice sites, a larger slab moved those differences in rev-vdW-DF2 by a mean 0.11 eV (13% of their mean size) and at most 0.53 eV, in 18 cases, and the formation energies by a mean 0.09 eV (5% of their mean size) and at most 0.59 eV, in 20 cases.", "Between the atoms, a larger slab moved those differences in rev-vdW-DF2 by a mean 0.08 eV (4% of their mean size) and at most 0.37 eV, in 9 cases, and the formation energies by a mean 0.05 eV (4% of their mean size) and at most 0.20 eV, in 9 cases.", "With three times the starts, on the same potential, 1 of 119 states and 1 of 15 tops were new or over 0.05 eV lower."], "barriers": {"rates": "By transition-state theory for one atom, at kT/h over the highest in free energy of the top and the two states, with no tunnelling or count of equivalent paths. Only that atom vibrates, harmonically and as in rev-vdW-DF2, with modes under 50 cm⁻¹ raised to that. At a top it has the two modes across its own motion.", "°C": [200, 300, 400], "from the face to the shallow state": "rev-vdW-DF2's band along the straight way found no saddle, so any is too slight for it to resolve. The barrier is then about the rise from the lower state to the higher, and the way back is nearly free.", "from the shallow state to the deep state": {"route": "PET-MAD had no route, so DFT searched from the straight line between the two states.", "inward": {"no_single_barrier_or_rate": "Before its top, the route passes a minimum 5.73 eV under this state, at a depth of -1.9 Å, in rev-vdW-DF2 on the structures' mesh. That minimum would hold the atom, and the top's height wouldn't give the time that this way takes.", "top_over_this_state_eV": {"rev-vdW-DF2": 1.51, "RPBE": 1.47, "BEEF-vdW": 1.52, "r²SCAN+rVV10": 1.54, "range": "0.07 eV, 5% of their mean size"}}, "outward": {"no_single_barrier_or_rate": "Past its top, the route falls to a minimum 5.73 eV under the state that it leads to, at a depth of -1.9 Å, in rev-vdW-DF2 on the structures' mesh. That minimum would hold the atom, and the top's height wouldn't give the time that this way takes.", "top_over_this_state_eV": {"rev-vdW-DF2": 0.93, "RPBE": 0.93, "BEEF-vdW": 0.91, "r²SCAN+rVV10": 1.04, "range": "0.13 eV, 14% of their mean size"}}, "top_in_rev-vdW-DF2": {"depth_Å": 1.89, "height_over_the_clean_face's_outermost_atoms_Å": -1.99, "nearest_neighbours_Å": {"W": [1.98, 1.98, 2.02, 2.39]}, "bader_charge_e": -0.83, "largest_move_of_a_film_atom_Å": 0.36, "strain_energy_of_the_film_without_its_guests_on_the_structures_mesh_eV": 2.95, "wavenumbers_cm-1": "527 676"}, "minima_on_its_two_sides_in_rev-vdW-DF2": {"outer": {"is": "on the face", "depth_Å": -1.88, "eV_against_the_top_on_the_structures_mesh": -7.21}, "inner": {"is": "deep", "depth_Å": 2.6, "eV_against_the_top_on_the_structures_mesh": -0.79}}}}, "run_times": ["rev-vdW-DF2 single points on a crystal at several volumes in VASP (1 atoms): 403 s on 16 vCPUs (AMD EPYC).", "RPBE single points on a crystal at several volumes in VASP (1 atoms): 21 s on 16 vCPUs (AMD EPYC).", "BEEF-vdW single points on a crystal at several volumes in VASP (1 atoms): 228 s on 16 vCPUs (Intel Xeon).", "r²SCAN+rVV10 single points on a crystal at several volumes in VASP (1 atoms): 94 s on 16 vCPUs (AMD EPYC).", "a search with the learned potential PET-MAD, 4 runs (48 to 49 atoms): 19 to 79 s each on 16 vCPUs (AMD EPYC).", "rev-vdW-DF2 relaxation of a slab in VASP, with the learned potential PET-MAD choosing the steps, 11 runs (48 to 49 atoms): 479 to 2,449 s each on 16 vCPUs (AMD EPYC).", "rev-vdW-DF2 single point on a slab in VASP, with Bader's charges by critic2, 7 runs (48 to 49 atoms): 610 to 1,204 s each on 16 vCPUs (AMD EPYC, Intel Xeon).", "RPBE, BEEF-vdW and r²SCAN+rVV10 single points on a slab in VASP, 5 runs (48 to 49 atoms): 2,260 to 4,510 s each on 16 vCPUs (AMD EPYC, Intel Xeon).", "rev-vdW-DF2 test for spin in VASP (48 atoms): 1,117 s on 16 vCPUs (AMD EPYC).", "rev-vdW-DF2 test for spin, force constants of a guest, and single point without it in VASP, 4 runs (49 atoms): 2,674 to 3,616 s each on 16 vCPUs (AMD EPYC).", "rev-vdW-DF2 band between two minima in VASP, with the learned potential PET-MAD choosing the steps, 2 runs (49 atoms): 4,349 to 19,160 s each on 32 vCPUs (AMD EPYC).", "rev-vdW-DF2 relaxation of a molecule, and its single points in four functionals, in VASP, 2 runs (2 atoms): 132 to 278 s each on 16 vCPUs (AMD EPYC, Intel Xeon)."]}